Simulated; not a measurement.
{"formula": "LaY5Ag6", "space_group": "Cmmm", "property": "Bader charges", "method": {"name": "r²SCAN, with Bader's analysis of the density", "program": "our DFT code", "known_error": "In our tests on over 100 crystals, our DFT code's and VASP's mean charges of an element differed by 0.01 e in the median, and by about 0.3 e at most, in perchlorates, where our DFT code's match a calculation with all the electrons."}, "notes": ["A Bader charge is not an oxidation state: in a salt it's usually smaller, and in an alloy it also counts how the atoms share the space.", "Our own script averages the atoms' charges, and gives any maximum of the density on a bond between two like atoms of a non-metal or metalloid to those atoms.", "Electrons between the atoms, as in an electride, count as an atom's unless the density has a maximum there."], "structure": {"cell": {"a": 5.171, "b": 15.537, "c": 7.315}, "sites": [["La", "2a", 0, 0, 0], ["Y", "2d", 0, 0, 0.5], ["Y", "4i", 0, 0.3318, 0], ["Y", "4j", 0, 0.3347, 0.5], ["Ag", "4l", 0, 0.5, 0.2632], ["Ag", "8n", 0, 0.1717, 0.2572]], "relaxed_in": "r²SCAN", "starting_structure": "a calculated one from the Alexandria database"}, "values": {"mean_charges_e": {"La": 1.3, "Y": 1.59, "Ag": -1.54}, "mean_basin_volumes_Å3": {"La": 23.9, "Y": 17.4, "Ag": 30.4}}, "ground_state": {"method": "r²SCAN", "program": "our DFT code", "energy_above_hull_meV_per_atom": 9, "magnetic_order": "none"}, "run_times": {"this_property": ["Our DFT code, r²SCAN single point with Bader charges (12 atoms, 320 k-points): 14 s on 16 vCPUs (AMD EPYC)."]}}